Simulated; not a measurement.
{"formula": "Zr3Co2Zn3", "space_group": "P-62m", "property": "Bader charges", "method": {"name": "r²SCAN, with Bader's analysis of the density", "program": "our DFT code", "known_error": "In our tests on over 100 crystals, our DFT code's and VASP's mean charges of an element differed by 0.01 e in the median, and by about 0.3 e at most, in perchlorates, where our DFT code's match a calculation with all the electrons."}, "notes": ["A Bader charge is not an oxidation state: in a salt it's usually smaller, and in an alloy it also counts how the atoms share the space.", "Our own script averages the atoms' charges, and gives any maximum of the density on a bond between two like atoms of a non-metal or metalloid to those atoms.", "Electrons between the atoms, as in an electride, count as an atom's unless the density has a maximum there.", "The remaining notes are on the crystal's structure and ground state.", "r²SCAN puts the magnetic metals Cr, Fe and Co too low in energy beside many of their compounds, so one that has been made can seem unstable, most of all where that element is among its competing phases.", "r²SCAN can give a metal moments that are too large, or that the real one lacks, and can choose the wrong order."], "values": {"mean_charges_e": {"Zr": 1.4, "Co": -1.3, "Zn": -0.53}, "mean_basin_volumes_Å3": {"Zr": 14.6, "Co": 17.1, "Zn": 18.4}}, "structure": {"cell": {"a": 6.856, "c": 3.269}, "sites": [["Zr", "3f", 0.4197, 0, 0], ["Co", "2d", "1/3", "2/3", 0.5], ["Zn", "3g", 0.7713, 0, 0.5]], "relaxed_in": "r²SCAN", "starting_structure": "a calculated one from the Alexandria database"}, "ground_state": {"method": "r²SCAN", "program": "our DFT code", "energy_above_hull_meV_per_atom": 63, "magnetic_order": "antiferromagnetic"}, "run_times": {"this_property": ["Our DFT code, r²SCAN single point with Bader charges (8 atoms, 960 k-points, spin-polarised): 76 s on 16 vCPUs (AMD EPYC)."]}}